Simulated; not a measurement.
{"formula": "Be3Mn4Si3O12S", "space_group": "P-43n", "property": "relaxed structure and ground state", "method": {"name": "optB86b-vdW", "program": "VASP 6.6.1", "in_general": "The crystal is relaxed with density functional theory in VASP, a plane-wave PAW code, using optB86b-vdW, a nonlocal van der Waals functional, with spin. DFT starts from a learned potential's guess (PET-MAD or PET-OMat) where that lies near the starting structure, and from the starting structure too where the guess goes far. A few collinear magnetic orders are tried wherever a moment survives, and the relaxation keeps the starting symmetry unless such an order lowers it. All this is at 0 K, for perfectly ordered crystals, without zero-point energy, spin–orbit coupling or a Hubbard U. VASP gives the energies, forces and stresses, and our own optimiser moves the atoms and the cell, with the stress corrected for the finite cutoff.", "caveats": ["This functional's exchange is a GGA's, which makes a magnetic insulator's gap far too narrow, or closes it. In our test rev-vdW-DF2 gave NiCl₂ 1.0 eV, where HSE06 gave 4.2."]}, "notes": ["This functional's exchange is a GGA's, which makes a magnetic insulator's gap far too narrow, or closes it. In our test rev-vdW-DF2 gave NiCl₂ 1.0 eV, where HSE06 gave 4.2."], "structure": {"cell": {"a": 8.263}, "sites": [["Be", "6c", 0.25, 0.5, 0], ["Mn", "8e", 0.1664, 0.1664, 0.1664], ["Si", "6d", 0.25, 0, 0.5], ["O", "24i", 0.0881, 0.3602, 0.6395], ["S", "2a", 0, 0, 0]], "relaxed_in": "optB86b-vdW", "starting_structure": "a calculated one from the Materials Project", "before_relaxation": {"space_group": "P-43n", "cell": {"a": 8.387}, "sites": [["Be", "6c", 0.25, 0.5, 0], ["Mn", "8e", 0.1713, 0.1713, 0.1713], ["Si", "6d", 0.25, 0, 0.5], ["O", "24i", 0.0818, 0.3583, 0.6416], ["S", "2a", 0, 0, 0]]}}, "values": {"volume_Å3_per_atom": 12.26, "density_g_per_cm3": 3.27, "formation_energy_eV_per_atom": -2.361, "band_gap_eV": 2.52, "least_direct_gap_eV": 2.56, "magnetic_order": "antiferromagnetic", "net_spin_moment_μB_per_formula_unit": 0.0, "largest_atomic_spin_moment_μB": 3.91}, "notes_on_the_results": {"notes": ["Relaxed Be₃Mn₄Si₃O₁₂S: space group P-43n, 46 atoms in the primitive cell, 12.26 Å³ per atom, 3.27 g/cm³", "Neighbours: Be has 4 O at 1.64 Å [BeO₄ tetrahedron]. Mn has 3 O at 2.05 Å and 1 S at 2.38 Å [MnO₃S tetrahedron, angles 102 to 117°]. Si has 4 O at 1.64 Å [SiO₄ tetrahedron]. O has 1 Be at 1.64 Å, 1 Si at 1.64 Å and 1 Mn at 2.05 Å. S has 4 Mn at 2.38 Å. The shortest Be–Si distance is 2.92 Å, Be–Mn 3.16 Å, Mn–Si 3.16 Å and Mn–Mn 3.89 Å.", "Formation energy: −2.361 eV per atom, from hcp Be (space group P6_3/mmc), antiferromagnetic γ-Mn (space group I4/mmm, not its usual form), Si (space group Fd-3m), O₂ molecules and orthorhombic S₈ (space group Fddd).", "Magnetism: antiferromagnetic, with no net moment. Spins are opposed in 2/3 of the Mn–Mn pairs at 3.89 Å and in 2/3 at 4.57 Å. The spins form alternating (100) layers, 1.4 to 2.7 Å apart. The moments within atomic spheres, whose radii are about 0.4 of each atom's shortest bond and so grow with it, are Mn ±3.91, O ±0.04 μB. A doubled cell would be over our limit of 80 atoms, so spins that are one cell apart were parallel in every start.", "This is the lowest state found from four collinear starts. On the structure relaxed from parallel spins, rougher runs with fewer k-points give the states these energies in meV per Mn, by the share of Mn–Mn pairs that are opposed: this order (2/3 at 3.96 Å and 2/3 at 4.56 Å), −56; 2/3 at 3.96 Å and 1/3 at 4.56 Å, −55; none at 3.96 Å and all at 4.56 Å, −4.2; parallel, 0. With each relaxed and with the full k-points, this state lies 62 meV per Mn below parallel spins.", "This order strains the crystal by up to 0.2%, which is averaged out in the structure above.", "Band gap (optB86b-vdW): 2.52 eV, indirect, from M to Γ. The least direct gap is 2.56 eV, at Γ."]}, "run_times": {"this_calculation": ["The learned potential PET-OMat, first guess at the structure, which DFT may not use (46 atoms): 10 s on 4 vCPUs (Intel Xeon).", "VASP, optB86b-vdW single point, 8 runs (46 atoms, spin-polarised): from 2.2 min (3×3×3 k-mesh, light settings) to 12 min (36 k-points) on 32 vCPUs, summing to 38 min.", "The learned potential PET-OMat, finite-difference Hessian to precondition DFT's relaxation, 2 runs (46 atoms): 9 to 10 s each on 4 vCPUs (Intel Xeon).", "VASP, optB86b-vdW relaxation, 2 runs (46 atoms, 3×3×3 k-mesh, spin-polarised, 4 steps): 11 to 17 min each on 32 vCPUs (AMD EPYC).", "VASP, optB86b-vdW single point with band energies (46 atoms, 36 k-points, bands at 112 k-points, spin-polarised): 89 min on 32 vCPUs (AMD EPYC).", "Together these used 82 vCPU-hours."]}}